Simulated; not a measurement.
{"formula": "Cu2Fe3Sb(PO4)6", "space_group": "P1", "property": "refractive index and optical absorption", "method": {"name": "r²SCAN+U by independent particles, moved to HSE06's gap, without excitons, local fields, phonons or spin–orbit coupling", "program": "dft", "known_error": "We have no test on magnets, and in our tests on 54 other crystals with direct gaps over 1.2 eV, it missed the refractive index measured below the gap by 3% on average."}, "notes": ["HSE06 can hold up moments and open a false gap in a compound that is really a metal, as many with one d electron or a mixed valence are.", "The onsets share the error of HSE06's gap. In our tests on 44 magnetic insulators of 3d metals, HSE06 missed the measured gap, mostly an edge of absorption, by 0.7 eV on average, and was usually too wide.", "Coordinates of k are in the reciprocal axes of the conventional cell.", "The remaining notes are on the crystal's structure and ground state.", "r²SCAN binds monovalent Cu in oxides too weakly against divalent Cu and the metal, by about 0.1 eV for each Cu atom in our test against measurement. So it makes Cu₂O unstable against CuO and Cu, though the real one is stable.", "r²SCAN+U can choose the wrong magnetic order, or give one to a crystal that really has none."], "caution": "Some of these results are doubtful; see the notes after them.", "values": {"refractive_index_at_long_wavelengths": 1.75, "electronic_permittivity": 3.08, "refractive_index_at_589_nm": 1.8, "refractive_index_at_589_nm_by_polarisation": {"at 37° from c": 1.73, "at 57° from b": 1.81, "at 29° from a": 1.84}, "birefringence_at_long_wavelengths": 0.085, "birefringence_at_589_nm": 0.109, "abbe_number": 20, "onset_of_direct_absorption_at_1_per_μm_eV": 3.04, "onset_above_band_gap_eV": 0.17, "onset_of_direct_absorption_at_10_per_μm_eV": 3.95, "direct_absorption_at_589_nm_per_μm": 0, "efficiency_of_an_ideal_solar_cell_0.5_μm_thick_by_direct_absorption_percent": 3.8}, "structure": {"cell": {"a": 8.321, "b": 8.374, "c": 8.571, "alpha": 92.46, "beta": 117.94, "gamma": 118.37}, "sites": [["Cu", "1a", 0, 0, 0], ["Cu", "1a", 0.0047, 0.4912, 0.5003], ["Fe", "1a", 0.2905, 0.8605, 0.1511], ["Fe", "1a", 0.2949, 0.3611, 0.6545], ["Fe", "1a", 0.7089, 0.141, 0.8483], ["Sb", "1a", 0.713, 0.6403, 0.3528], ["P", "1a", 0.2037, 0.9616, 0.7517], ["P", "1a", 0.2087, 0.4429, 0.968], ["P", "1a", 0.4749, 0.7485, 0.5356], ["P", "1a", 0.5223, 0.2523, 0.4693], ["P", "1a", 0.7893, 0.5584, 0.0297], ["P", "1a", 0.7929, 0.0475, 0.2457], ["O", "1a", 0.0206, 0.7578, 0.5825], ["O", "1a", 0.0323, 0.2429, 0.9484], ["O", "1a", 0.1653, 0.9436, 0.911], ["O", "1a", 0.172, 0.1128, 0.6818], ["O", "1a", 0.179, 0.4399, 0.7783], ["O", "1a", 0.204, 0.6072, 0.0385], ["O", "1a", 0.2975, 0.582, 0.5535], ["O", "1a", 0.3404, 0.1011, 0.275], ["O", "1a", 0.3608, 0.8156, 0.3888], ["O", "1a", 0.4188, 0.9917, 0.8048], ["O", "1a", 0.4281, 0.4669, 0.118], ["O", "1a", 0.4288, 0.3353, 0.5332], ["O", "1a", 0.5696, 0.0035, 0.1798], ["O", "1a", 0.574, 0.5312, 0.8926], ["O", "1a", 0.5836, 0.6703, 0.4776], ["O", "1a", 0.6554, 0.1955, 0.6152], ["O", "1a", 0.6633, 0.901, 0.7281], ["O", "1a", 0.7044, 0.4189, 0.442], ["O", "1a", 0.8038, 0.3931, 0.9798], ["O", "1a", 0.8172, 0.8855, 0.3135], ["O", "1a", 0.8314, 0.0523, 0.0867], ["O", "1a", 0.8319, 0.5707, 0.232], ["O", "1a", 0.9688, 0.2399, 0.4123], ["O", "1a", 0.9719, 0.7582, 0.0557]], "relaxed_in": "r²SCAN+U (U = 2.5 eV on Fe)", "starting_structure": "a calculated one from the Materials Project"}, "ground_state": {"method": "r²SCAN+U", "program": "dft", "energy_above_hull_meV_per_atom": 43, "magnetic_order": "ferrimagnetic", "kind_of_order_is_decided_in_this_method": false}, "notes_on_the_results": {"notes": ["Every transition is moved up by 2.05 eV, which makes the least direct gap 2.99 eV, as in HSE06. The band gap in HSE06 is 2.87 eV, and without a phonon or the flip of a spin nothing is absorbed between the two.", "The transition across r²SCAN+U's least direct gap, at the zone-boundary point k = (0.5, 0, 0), is forbidden or nearly so: its Kane energy 2|p|²/m is under 0.01 eV. No transition at that point up to 3.0 eV higher has a mean Kane energy of 1 eV.", "The polarisations' onsets lie close together: their spread, from where one reaches 1 per μm to where all do, is 0.06 eV.", "Up to 10 eV, the mean ε₂, smoothed by 0.1 eV, has peaks of 0.80 at 4.0 eV, 1.9 at 5.5 eV and 1.8 at 6.2 eV.", "Sunlight (AM1.5G) offers 2.6 mA/cm² above the band gap of 2.87 eV, of which a film 500 nm thick on a mirror, with no reflection at its front, absorbs 1.6 by direct transitions. With only the radiative loss of a perfect absorber with that gap, a film's efficiency would be 3.8%. That is as uncertain as the absorption near the edge.", "The shift exceeds the gap that it corrects, so the strength of the absorption near the edge is uncertain. Where that absorption is strong, the index is uncertain too, even at long wavelengths. In a magnet one shift for all transitions is crude, and those within an ion's own shell, which colour many such crystals, are missing. If p, d or f levels of Sb form a band edge, spin–orbit coupling mixes them, which can brighten a weak or forbidden transition, though not one that parity forbids.", "The remaining notes are on the crystal's structure and ground state.", "The crystal's relaxation began in space group R3 with 36 atoms in the primitive cell, and didn't keep that symmetry.", "The magnetic order is undecided, since the lowest states are too close to rank with confidence.", "The crystal has moments on Cu, which has no U, and in our tests on such compounds the gap in r²SCAN+U was typically a third of HSE06's."]}, "run_times": {"this_property": ["HSE06 single point with band energies (36 atoms, 3×3×3 k-mesh, bands at 9 k-points, spin-polarised): 5.4 min on 32 vCPUs (Intel Xeon).", "r²SCAN+U single point with independent-particle optics (36 atoms, 5×5×5 k-mesh, 253 bands, k·p interpolation between the k-points, spin-polarised): 7.6 min on 16 vCPUs (AMD EPYC).", "r²SCAN+U single point with independent-particle optics (36 atoms, 5×5×5 k-mesh, 1 k-point for the optics, 60 empty bands, spin-polarised): 5.4 min on 16 vCPUs (AMD EPYC).", "Together these used 6.3 vCPU-hours."]}}